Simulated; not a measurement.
{"formula": "Ca3NF3", "space_group": "Pm-3m", "property": "relaxed structure and formation energy", "method": {"name": "r²SCAN", "program": "dft", "known_error": "On oxides and halides in our tests, it missed measured formation enthalpies by 0.07 eV per atom and volumes by 1% on average. Its competing phases and elements may have used any of our builds. Put on one zero, their energies agreed within 0.13 meV per atom in nine of ten, but about one magnetic run in fifty ended in another state."}, "notes": ["A learned potential took the relaxation's first steps, and DFT finished it. No distortion of lower symmetry was looked for, except any that an order of spins or orbitals brings, so the crystal may be unstable against one.", "The hull is built from a list of measured and predicted phases of these elements, in the same method. Most of those were relaxed by a learned potential and then loosely by DFT, which in a few left the potential's cell as it was.", "The formation energy is relative to fcc Ca, N₂ molecules and F₂ molecules.", "Our list of phases has no other structure of this formula, so none was compared.", "The gap in r²SCAN is typically 20 to 30% too narrow, by our tests."], "structure": {"cell": {"a": 4.78}, "sites": [["Ca", "3c", 0, 0.5, 0.5], ["N", "1b", 0.5, 0.5, 0.5], ["F", "3d", 0.5, 0, 0]], "relaxed_in": "r²SCAN", "before_relaxation": {"source": "a calculated one, made by putting other elements into a structure from the Materials Project or the Crystallography Open Database and relaxing it with the learned potential PET-OMat", "space_group": "Pm-3m", "cell": {"a": 4.828}, "sites": [["Ca", "3c", 0, 0.5, 0.5], ["N", "1b", 0.5, 0.5, 0.5], ["F", "3d", 0.5, 0, 0]]}}, "values": {"formation_energy_eV_per_atom": -3.081, "energy_above_hull_meV_per_atom": 33, "cohesive_energy_eV_per_atom": 5.03, "band_gap_eV": 2.58, "gap_is_direct": true, "least_direct_gap_eV": 2.58, "density_g_per_cm3": 2.91, "volume_Å3_per_atom": 15.6, "magnetic_order": "none", "dimensions_of_bonding": 3, "is_polar": false, "nearest_neighbours_Å": {"Ca–F": 2.39, "Ca–N": 2.39}, "neighbours": {"Ca": "2 N at 2.39 Å and 4 F at 2.39 Å [CaN₂F₄ octahedron]", "N": "6 Ca at 2.39 Å", "F": "4 Ca at 2.39 Å"}, "shortest_distances_of_other_pairs_Å": {"Ca–Ca": 3.38}, "lowest_mixture_of_other_formulas": [{"formula": "Ca2NF", "space_group": "I4_1/amd", "share_of_atoms": 0.571, "formation_energy_eV_per_atom": -2.265, "structure_is_from": "the Materials Project"}, {"formula": "CaF2", "space_group": "Fm-3m", "share_of_atoms": 0.429, "formation_energy_eV_per_atom": -4.245, "structure_is_from": "the Materials Project"}], "energy_above_that_mixture_meV_per_atom": 33}, "notes_on_the_results": {"notes": ["Through its 2 N and 4 F, Ca shares edges with 8 Ca, and corners with 6 Ca (Ca–N/F–Ca 180°).", "The relaxed crystal is itself among the listed phases, one built by analogy with a form of Mg₃NF₃.", "No moments survive from a start with parallel spins.", "The band gap is direct, at Γ."]}, "run_times": {"relaxation_and_ground_state": ["The learned potential PET-MAD, first guess at the structure, which DFT may not use (7 atoms): 26 s on 4 vCPUs (AMD EPYC).", "r²SCAN single point, 2 runs (7 atoms): 7 s (5×5×5 k-mesh, spin-polarised) and 7 s (500 k-points) on 4 vCPUs (AMD EPYC).", "r²SCAN relaxation (7 atoms, 5×5×5 k-mesh, 4 steps): 7 s on 4 vCPUs (AMD EPYC).", "r²SCAN single point with band energies, 2 runs (7 atoms, 5×5×5 k-mesh): 6 s (bands at 2 k-points) and 8 s (bands at 36 k-points) on 4 vCPUs (AMD EPYC).", "Together these used 4.1 vCPU-minutes."]}}